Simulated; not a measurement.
{"film": "amorphous Ta₂O₅", "guest": "La", "charge": "+3", "method": "Plane-wave PAW DFT in our DFT code, at Γ, in fixed periodic cells with one added atom of the guest. Many starts were proposed by a learned potential, and r²SCAN found every structure here, with a cutoff of 330 eV, coarse grids and a held total spin. Energies are single points at those structures, with a free spin and the program's search for lower electronic states, in r²SCAN, r²SCAN+rVV10 and PBEsol at 570 eV, and in HSE06 and DD-PBE0 at 510 eV. (The cutoffs are smooth, and the program's warnings quote their upper ends, 10% higher.) Another method may prefer another site, spin or path than r²SCAN's. DD-PBE0 is PBE0 with 1/ε∞ of exact exchange, here 0.23. A full shell with a wide gap was tested for a magnetic state only in r²SCAN. There is no spin–orbit coupling, and no thermal or zero-point term. A cell's highest filled and lowest empty Kohn–Sham levels are given where they lie at the guest, shifted for its images, which can put them outside the gap.", "cells": "The film is modelled by 6 periodic cells, with no surface, which were chosen from 8 for a low energy and a wide gap. First the learned potential PET-MAD-S 1.6 quenched them from the melt at a median rate of about 70 K/ps, with springs to keep hot anions from pairing. r²SCAN, in an earlier build of our DFT code, then aged each by keeping whichever of over 100 local disturbances lowered it, and r²SCAN+rVV10 relaxed it to zero stress. This record uses 3 of them.", "check_against_measurements": "This film and charge haven't been checked. In the method's main check, which it missed, singly charged ions' barriers in SiO₂ and As₂Se₃ were about a quarter too low. Six looser comparisons were from 56% too low to 31% too high, and four disputed or doubtful measurements were missed by factors of 2 to 9.", "known_errors": "Cells' barriers scatter by a median 21% of their mean. A missed chain leaves a barrier too high, and a missed site too low. Searched twice as hard from another seed, 11 barriers under 2.8 eV moved by a mean of 7% (37% at worst). Higher ones are usually too high: 11 moved by a mean of 12% (39% at worst), mostly downwards. The RPA, at r²SCAN's structures, differed from 113 full shells' barriers by a mean of 4%, and VASP's r²SCAN from 14 barriers by 1%. In cells four times as large, 9 barriers at charge +1 moved by a mean of 1.4%, and 3 other saddles weren't found again. Real films have rarer and deeper traps, and other defects, than a few small cells do.", "film_alone": {"atoms_in_a_cell": {"O": 75, "Ta": 30}, "density_g_per_cm3": 7.82, "r²SCAN_permittivity_at_Γ_as_a_median_of_three_cells": {"static": 22.33, "optical": 4.35}, "gap_at_Γ_eV": {"r²SCAN": 3.74, "r²SCAN+rVV10": 3.73, "PBEsol": 3.27, "HSE06": 4.81, "DD-PBE0": 5.39}}, "definitions": "A cell's barrier is the highest top on the lowest chain of hops found that takes the guest from its lowest site to a site at least 10 Å away, and counts from the lowest site. The search, in r²SCAN, pulled the guest from the low sites in many directions, ran elastic bands between some of them, converged the saddles that mattered, and relaxed to both sides of each. The other methods were run only at the first site and r²SCAN's one or two highest tops, so they can miss their own highest. It's that atom's own barrier, with no field and no other defect. The charge is the whole cell's, and the barrier has no correction for its images. The film's strain energy is that of its atoms as they stand, with the guest taken away, over the untouched film. Its lasting change compares the last site with the first, each emptied and relaxed. Two of the film's atoms count as bonded up to 0.33 Å over their covalent radii's sum, unless both are Si, Ge, B or P and they share two or more N, O or C neighbours. A bond is listed as broken or made only if their distance also changes by over 0.5 Å, and a metal's contacts with metals, Si or Ge aren't listed.", "this_charge's_mean_energy_over_the_stablest_at_mid-gap_eV": {"r²SCAN": 0.0, "HSE06": 0.0}, "mean_barrier_eV": {"r²SCAN": 3.24, "r²SCAN+rVV10": 3.26, "PBEsol": 2.99, "HSE06": 3.28, "DD-PBE0": 3.28}, "methods_spread_percent_of_r²SCAN's": 9, "methods_agree_on_the_cells'_order": true, "rates": {"about": "log₁₀ of the rate a second of such a move, from each method's mean barrier, with an assumed prefactor of 10¹³ a second, no field, and the film and the charge unchanged. An error of 0.2 eV is 1.5 powers of ten at 400 °C.", "100 °C": {"r²SCAN": -30.8, "r²SCAN+rVV10": -31.0, "PBEsol": -27.4, "HSE06": -31.3, "DD-PBE0": -31.3, "r²SCAN's_slowest_and_fastest_cells": [-36.6, -25.8]}, "400 °C": {"r²SCAN": -11.3, "r²SCAN+rVV10": -11.4, "PBEsol": -9.4, "HSE06": -11.6, "DD-PBE0": -11.6, "r²SCAN's_slowest_and_fastest_cells": [-14.5, -8.5]}}, "by_cell": {"cell 1": {"search": "5 paths that a learned potential proposed, 254 pulls and 12 bands met 83 sites and 31 converged saddles, in 10,395 force calls, of which the last 4,925 gained little or nothing.", "barrier_eV": {"r²SCAN": 3.19, "r²SCAN+rVV10": 3.19, "PBEsol": 2.79, "HSE06": 3.21, "DD-PBE0": 3.2}, "r²SCAN": {"lowest_site": {"film's_bonds_changed": {"broken": {"Ta–O": 4}, "made": {"Ta–O": 4}}, "neighbours_Å": "O 2.34, O 2.44, O 2.51, O 2.57, O 2.61, O 2.62, O 2.67", "guest's_Bader_charge_e": 2.28, "cell's_moment_μB": 0, "film's_strain_energy_eV": 2.4, "atoms_within_3.6_Å_of_the_guest_xyz": "O 1.55 0.54 -1.67; O 0.66 2.17 0.88; O 2.27 -0.95 0.52; O 0.99 -1.97 -1.33; O -2.39 0.17 -1.03; O -0.96 2.14 -1.17; O -1.53 -2.14 -0.45; Ta 2.74 -1.16 -1.69; O -1.95 2.34 1.73; Ta -1.12 3.34 0.41"}, "highest_top": {"distance_from_the_lowest_site_Å": 2.2, "film's_bonds_changed_since_then": {"made": {"Ta–O": 1}}, "neighbours_Å": "O 2.20, O 2.22, O 2.44, O 2.57, O 2.69, O 2.73, O 2.76", "guest's_Bader_charge_e": 2.18, "cell's_moment_μB": 0, "film's_strain_energy_eV": 4.13, "atoms_within_3.6_Å_of_the_guest_xyz": "O -0.21 -1.40 -1.69; O -0.83 1.04 1.78; O 2.01 0.69 1.21; O -2.40 0.75 -0.51; O -0.51 1.38 -2.25; O 0.58 -2.53 0.87; O 2.36 -1.34 -0.51; Ta 0.89 1.48 2.61; Ta -0.11 -0.18 -3.17; O 0.69 -0.69 3.13; O 1.78 0.11 -2.81; Ta 1.20 -2.86 -1.22; O -1.21 3.11 -0.15; Ta -2.65 1.96 1.05; Ta 3.46 -0.54 0.77"}, "hops": [{"top_eV": 3.19, "neighbours_at_the_top_Å": "O 2.20, O 2.22, O 2.44, O 2.57, O 2.69, O 2.73, O 2.76", "next_site_eV": 0.44, "neighbours_there_Å": "O 2.42, O 2.43, O 2.47, O 2.51, O 2.51, O 2.68, O 2.72, O 3.11, O 3.31", "guest_moves_Å": 5.4, "film's_largest_move_Å": 0.7, "lesser_sites_passed": 1}, {"top_eV": 2.55, "neighbours_at_the_top_Å": "O 2.27, O 2.30, O 2.34, O 2.34, O 2.60, O 3.06, O 3.12", "next_site_eV": 0.58, "neighbours_there_Å": "O 2.36, O 2.38, O 2.44, O 2.45, O 2.65, O 2.69, O 2.69, O 2.85, O 3.14", "guest_moves_Å": 4.0, "film's_largest_move_Å": 0.6}, {"top_eV": 2.39, "neighbours_at_the_top_Å": "O 2.37, O 2.39, O 2.39, O 2.41, O 2.41, O 2.93, O 2.98, O 3.16", "next_site_eV": 1.91, "neighbours_there_Å": "O 2.39, O 2.41, O 2.42, O 2.42, O 2.45, O 2.52, O 2.83, O 2.95, O 3.02", "guest_moves_Å": 3.6, "film's_largest_move_Å": 0.8}, {"top_eV": 2.2, "neighbours_at_the_top_Å": "O 2.34, O 2.40, O 2.50, O 2.52, O 2.59, O 2.65, O 2.79, O 2.79", "next_site_eV": 1.72, "neighbours_there_Å": "O 2.40, O 2.42, O 2.44, O 2.48, O 2.56, O 2.67, O 3.05, O 3.12, O 3.27", "guest_moves_Å": 1.3, "film's_largest_move_Å": 1.4}], "film's_bonds_changed_at_the_end": {"broken": {"Ta–O": 6}, "made": {"Ta–O": 5}}, "lasting_change_in_the_film_eV": 0.0}}, "cell 2": {"search": "3 paths that a learned potential proposed, 446 pulls and 27 bands met 106 sites and 37 converged saddles, in 15,733 force calls, of which the last 4,865 gained little or nothing.", "barrier_eV": {"r²SCAN": 3.67, "r²SCAN+rVV10": 3.67, "PBEsol": 3.38, "HSE06": 3.66, "DD-PBE0": 3.67}, "r²SCAN": {"lowest_site": {"film's_bonds_changed": {"broken": {"Ta–O": 1}, "made": {"Ta–O": 2}}, "neighbours_Å": "O 2.36, O 2.43, O 2.49, O 2.50, O 2.56, O 2.58, O 2.74, O 2.75", "guest's_Bader_charge_e": 2.29, "cell's_moment_μB": 0, "film's_strain_energy_eV": 2.81, "atoms_within_3.6_Å_of_the_guest_xyz": "O 0.87 0.07 2.20; O -2.04 0.96 -0.89; O 0.11 -2.40 0.66; O 0.13 2.40 -0.69; O -2.08 -0.94 1.15; O 2.38 1.01 0.07; O 1.04 -1.01 -2.33; O -1.32 1.49 1.89; O 3.05 -1.15 -0.76; O 1.20 2.65 1.78; Ta 1.94 2.90 -0.12; Ta -2.01 -2.85 0.79"}, "highest_top": {"distance_from_the_lowest_site_Å": 3.8, "film's_bonds_changed_since_then": {"broken": {"Ta–O": 6}, "made": {"Ta–O": 6}}, "neighbours_Å": "O 2.09, O 2.37, O 2.38, O 2.42, O 2.49, O 3.28", "guest's_Bader_charge_e": 2.2, "cell's_moment_μB": 0, "film's_strain_energy_eV": 6.11, "atoms_within_3.6_Å_of_the_guest_xyz": "O -0.12 -2.09 -0.02; O -1.29 -0.66 1.88; O -2.04 1.23 0.10; O 1.57 1.64 -0.84; O 0.02 1.56 1.94; Ta -1.94 1.26 2.16; O 3.24 -0.45 -0.10; Ta 2.87 0.54 -1.64; O -0.46 -1.82 -2.88; O 0.06 3.48 -0.18"}, "hops": [{"top_eV": 3.67, "neighbours_at_the_top_Å": "O 2.09, O 2.37, O 2.38, O 2.42, O 2.49, O 3.28", "next_site_eV": 0.72, "neighbours_there_Å": "O 2.40, O 2.43, O 2.43, O 2.51, O 2.68, O 2.72, O 2.76, O 2.91, O 3.06, O 3.21", "guest_moves_Å": 6.2, "film's_largest_move_Å": 1.1, "lesser_sites_passed": 5}, {"top_eV": 3.32, "neighbours_at_the_top_Å": "O 2.19, O 2.32, O 2.34, O 2.42, O 2.79, O 2.87, O 2.87, O 3.08, O 3.16", "next_site_eV": 3.08, "neighbours_there_Å": "O 2.23, O 2.38, O 2.39, O 2.42, O 2.51, O 2.69, O 2.71, O 2.91, O 3.22", "guest_moves_Å": 3.0, "film's_largest_move_Å": 1.1}, {"top_eV": 3.33, "neighbours_at_the_top_Å": "O 2.26, O 2.35, O 2.36, O 2.43, O 2.45, O 2.51, O 2.69, O 2.85, O 2.92", "next_site_eV": 3.1, "neighbours_there_Å": "O 2.41, O 2.42, O 2.44, O 2.46, O 2.50, O 2.55, O 2.57, O 2.86, O 3.09, O 3.17", "guest_moves_Å": 1.2, "film's_largest_move_Å": 1.5, "lesser_sites_passed": 3}], "film's_bonds_changed_at_the_end": {"broken": {"Ta–O": 2}, "made": {"Ta–O": 3}}, "lasting_change_in_the_film_eV": 0.0}}, "cell 3": {"search": "3 paths that a learned potential proposed, 349 pulls and 7 bands met 147 sites and 45 converged saddles, in 18,066 force calls, of which the last 1,394 gained little or nothing.", "barrier_eV": {"r²SCAN": 2.87, "r²SCAN+rVV10": 2.91, "PBEsol": 2.79, "HSE06": 2.97, "DD-PBE0": 2.95}, "r²SCAN": {"lowest_site": {"film's_bonds_changed": {"broken": {"Ta–O": 8}, "made": {"Ta–O": 9}}, "neighbours_Å": "O 2.26, O 2.49, O 2.50, O 2.55, O 2.58, O 2.61, O 2.63, O 2.85, O 3.01, O 3.09, O 3.20", "guest's_Bader_charge_e": 2.23, "cell's_moment_μB": 0, "film's_strain_energy_eV": 3.1, "atoms_within_3.6_Å_of_the_guest_xyz": "O 1.09 0.29 1.96; O 1.17 -0.27 -2.18; O -2.23 -1.13 0.06; O -0.18 -2.35 -0.98; O 0.27 2.47 0.70; O -0.29 1.87 -1.79; O 2.19 -1.44 -0.26; O -1.22 0.89 2.41; O -0.84 -1.90 2.18; O -1.66 -0.62 -2.54; O 2.29 1.89 -1.19; Ta 1.34 -2.13 -2.14; O -2.40 2.25 0.58; Ta 0.38 2.05 2.71; Ta -2.07 -2.22 -1.63; Ta -2.57 -1.22 2.01"}, "highest_top": {"distance_from_the_lowest_site_Å": 8.3, "film's_bonds_changed_since_then": {"broken": {"Ta–O": 10}, "made": {"Ta–O": 10}}, "neighbours_Å": "O 2.20, O 2.36, O 2.38, O 2.65, O 2.70, O 2.76, O 2.82, O 3.01", "guest's_Bader_charge_e": 2.19, "cell's_moment_μB": 0, "film's_strain_energy_eV": 5.18, "atoms_within_3.6_Å_of_the_guest_xyz": "O 1.77 0.57 -1.17; O -2.05 -0.99 0.62; O -0.56 -0.04 2.31; O -1.96 0.25 -1.77; O 2.35 -0.69 1.12; O -0.44 -1.91 -1.95; O 0.33 -2.46 1.35; O 1.56 1.76 1.87; Ta 3.04 0.91 0.17; Ta -1.38 -2.18 1.92; Ta -0.85 -0.49 -3.20; Ta 0.10 1.43 3.19; O 0.06 3.16 -1.65"}, "hops": [{"top_eV": 2.41, "neighbours_at_the_top_Å": "O 2.24, O 2.32, O 2.33, O 2.59, O 2.59, O 2.69, O 3.08, O 3.25", "next_site_eV": 0.61, "neighbours_there_Å": "O 2.40, O 2.50, O 2.55, O 2.55, O 2.55, O 2.62, O 2.85, O 3.01, O 3.12", "guest_moves_Å": 0.3, "film's_largest_move_Å": 1.9, "lesser_sites_passed": 3}, {"top_eV": 2.78, "neighbours_at_the_top_Å": "O 2.22, O 2.33, O 2.37, O 2.52, O 2.75, O 2.75, O 2.82", "next_site_eV": 0.38, "neighbours_there_Å": "O 2.44, O 2.48, O 2.54, O 2.65, O 2.66, O 2.70, O 2.72, O 2.74, O 2.75, O 2.81", "guest_moves_Å": 5.8, "film's_largest_move_Å": 1.3, "lesser_sites_passed": 3}, {"top_eV": 0.81, "top_is": "the highest point of a pull or a band, as no saddle converged", "neighbours_at_the_top_Å": "O 2.33, O 2.46, O 2.48, O 2.49, O 2.61, O 2.63, O 2.78, O 2.99, O 3.32", "next_site_eV": 0.52, "neighbours_there_Å": "O 2.26, O 2.41, O 2.48, O 2.52, O 2.60, O 2.62, O 2.83, O 2.96", "guest_moves_Å": 1.0, "film's_largest_move_Å": 1.2, "lesser_sites_passed": 2}, {"top_eV": 2.87, "neighbours_at_the_top_Å": "O 2.20, O 2.36, O 2.38, O 2.65, O 2.70, O 2.76, O 2.82, O 3.01", "next_site_eV": 0.57, "neighbours_there_Å": "O 2.37, O 2.39, O 2.48, O 2.52, O 2.64, O 2.77, O 3.01, O 3.11, O 3.21, O 3.22", "guest_moves_Å": 5.0, "film's_largest_move_Å": 1.3, "lesser_sites_passed": 1}, {"top_eV": 1.67, "top_is": "the highest point of a pull or a band, as no saddle converged", "neighbours_at_the_top_Å": "O 2.42, O 2.42, O 2.50, O 2.64, O 2.66, O 2.75, O 2.84, O 2.94, O 3.03", "next_site_eV": 1.43, "neighbours_there_Å": "O 2.34, O 2.48, O 2.48, O 2.49, O 2.50, O 2.53, O 2.87, O 3.09, O 3.24, O 3.24", "guest_moves_Å": 2.0, "film's_largest_move_Å": 0.8}, {"top_eV": 2.79, "neighbours_at_the_top_Å": "O 2.28, O 2.36, O 2.38, O 2.38, O 2.46, O 2.49, O 2.98, O 3.13", "next_site_eV": 1.56, "neighbours_there_Å": "O 2.27, O 2.41, O 2.42, O 2.46, O 2.46, O 2.47, O 2.71", "guest_moves_Å": 2.5, "film's_largest_move_Å": 1.3, "lesser_sites_passed": 2}], "film's_bonds_changed_at_the_end": {"broken": {"Ta–O": 11}, "made": {"Ta–O": 10}}, "lasting_change_in_the_film_eV": 0.55}}}, "doubts": ["Some of these results are doubtful; see the notes after them."], "notes_on_the_results": {"doubts": ["The search in cell 3 was still finding lower chains or sites near its end."]}, "run_times": ["further relaxations at one charge, in r²SCAN at the searches' cutoff, in our DFT code, 3 runs (106 atoms): 906 to 1,201 s each on 8 vCPUs (AMD EPYC, Intel Xeon).", "a stretch of the search for hops, in r²SCAN at the searches' cutoff, in our DFT code, 3 runs (106 atoms): 5,637 to 7,050 s each on 8 vCPUs (AMD EPYC).", "searches for saddles and their ends with a learned potential, and not DFT, 6 runs (106 atoms): 272 to 825 s each on one shared H100.", "saddles from proposed paths, in r²SCAN at the searches' cutoff, in our DFT code, 3 runs (106 atoms): 716 to 2,277 s each on 8 vCPUs (AMD EPYC).", "a stretch of the search for hops, in r²SCAN at the searches' cutoff, in our DFT code, 9 runs (106 atoms): 161 to 7,999 s each on 16 vCPUs (AMD EPYC, Intel Xeon, Intel Xeon 6975P-C, Intel Xeon Platinum 8488C).", "single points in r²SCAN, with the search for lower states, in our DFT code, 10 runs (105 to 106 atoms): 157 to 1,337 s each on 8 vCPUs (AMD EPYC, AMD EPYC 9755, Intel Xeon).", "single points in r²SCAN, then r²SCAN+rVV10, then PBEsol, with the search for lower states, in our DFT code, 7 runs (106 atoms): 212 to 412 s each on 8 vCPUs (AMD EPYC, AMD EPYC 9755, Intel Xeon).", "single points in HSE06, then DD-PBE0, with the search for lower states, in our DFT code, 2 runs (106 atoms): 214 to 758 s each on 16 vCPUs (AMD EPYC, Intel Xeon).", "relaxations of the film with the guest taken out, in r²SCAN at the searches' cutoff, in our DFT code, 3 runs (105 atoms): 367 to 1,842 s each on 4 vCPUs (Intel Xeon).", "bands that could complete a lower chain, in r²SCAN at the searches' cutoff, in our DFT code, 2 runs (106 atoms): 32 to 69 s each on one H100.", "a stretch of the search for hops, in r²SCAN at the searches' cutoff, in our DFT code (106 atoms): 685 s on one H100.", "single points in HSE06, then DD-PBE0, with the search for lower states, in our DFT code, 5 runs (106 atoms): 19 to 24 s each on one H100."]}